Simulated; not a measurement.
{"series": "cyclo[CCCHCHCH]* → CCHCHCHC*, on the clean faces of conductors", "what_changes": "the face", "about": "These values are gathered from the members' own records, and the series may have further members that aren't given here. A pair of members is compared in the methods that have both. The methods disagree on it if two put it in opposite orders, each by more than any stated margin, and it's otherwise too close to tell if one is within that margin. Signs are counted likewise. A percentage is null where the mean size is within the margin. Agreement between methods doesn't show that they're right.", "quantities": [{"quantity": "the reaction's energy, in eV", "methods_and_checks": ["Plane-wave PAW DFT. rev-vdW-DF2 made the structures and vibrations, from starts that learned potentials proposed, and r²SCAN+rVV10, optB88-vdW and RPBE are single points on those structures. optB88-vdW is close kin to rev-vdW-DF2, so their agreement shows little, and RPBE has no dispersion, so it binds large fragments too weakly. A star marks what is adsorbed. Each fragment is alone in its cell on a clean face, where a film that grows is crowded and rough. Energies are electronic, with no zero-point energy unless they say so. Against 9 binding energies of H, O and small molecules on Ru, Rh and Ir, derived from measurements, the mean absolute error was 0.33 eV (29% of the mean size) in rev-vdW-DF2, 0.49 (43%) in r²SCAN+rVV10, 0.33 (29%) in optB88-vdW and 0.29 (25%) in RPBE. In rev-vdW-DF2, all of them were too strong. RPBE's error is mostly that of NH₃ and two alkanes, which it binds too weakly or not at all. In rev-vdW-DF2, 7 differences between them of over 0.2 eV (0.61 on average) were 25% off, and 100% had the right sign. So rev-vdW-DF2 missed our pass mark (0.2 eV and 25%, with differences under 50% off and 85% right in sign). Trends between faces are barely tested. No measured case had a halogen, a precursor or a large ligand, or was on Mo or a compound."], "members": [{"member": "Al₃Sc(111)", "rev-vdW-DF2": 0.82, "r²SCAN+rVV10": 0.81, "optB88-vdW": 0.7, "RPBE": 0.66}, {"member": "Al₃Ta(110)", "rev-vdW-DF2": 0.34, "r²SCAN+rVV10": 0.36, "optB88-vdW": 0.2, "RPBE": 0.31}, {"member": "Al₃Ti(110)", "rev-vdW-DF2": 0.36, "r²SCAN+rVV10": 0.41, "optB88-vdW": 0.35, "RPBE": 0.61}, {"member": "C49-TiSi₂(021)", "rev-vdW-DF2": 0.38, "r²SCAN+rVV10": 0.32, "optB88-vdW": 0.31, "RPBE": 0.23}, {"member": "C54-TiSi₂(131)", "rev-vdW-DF2": 0.48, "r²SCAN+rVV10": 0.45, "optB88-vdW": 0.42, "RPBE": 0.53}, {"member": "CoAl(110)", "note": "CCHCHCHC* has a moment, but r²SCAN+rVV10 would make the whole slab a magnet. So that method ran without spin, and its energy includes rev-vdW-DF2's change with spin, of -0.00 eV.", "rev-vdW-DF2": -1.17, "r²SCAN+rVV10": -1.2, "optB88-vdW": -1.12, "RPBE": -1.21}, {"member": "CsCl-type RuSi(110)", "rev-vdW-DF2": -0.08, "r²SCAN+rVV10": -0.03, "optB88-vdW": -0.06, "RPBE": 0.28}, {"member": "D0₂₃-ZrAl₃(110)", "rev-vdW-DF2": 0.64, "r²SCAN+rVV10": 0.59, "optB88-vdW": 0.51, "RPBE": 0.65}, {"member": "Ir(100)", "rev-vdW-DF2": -0.36, "r²SCAN+rVV10": -0.5, "optB88-vdW": -0.32, "RPBE": -0.27}, {"member": "IrAl(110)", "rev-vdW-DF2": -0.34, "r²SCAN+rVV10": -0.4, "optB88-vdW": -0.27, "RPBE": -0.35}, {"member": "Mo(110)", "rev-vdW-DF2": -0.43, "r²SCAN+rVV10": -0.46, "optB88-vdW": -0.48, "RPBE": -0.44}, {"member": "Mo₃Si(110)", "rev-vdW-DF2": 0.19, "r²SCAN+rVV10": 0.29, "optB88-vdW": 0.17, "RPBE": 0.34}, {"member": "NiAl(110)", "rev-vdW-DF2": -0.09, "r²SCAN+rVV10": -0.18, "optB88-vdW": -0.06, "RPBE": -0.02}, {"member": "NiSi₂(111)", "note": "CCHCHCHC* moves an atom of the slab by 0.81 Å, so it doesn't simply lie on the face as that was cut.", "rev-vdW-DF2": 1.21, "r²SCAN+rVV10": 1.43, "optB88-vdW": 1.07, "RPBE": 1.23}, {"member": "Pt(111)", "rev-vdW-DF2": -1.36, "r²SCAN+rVV10": -1.52, "optB88-vdW": -1.33, "RPBE": -1.26}, {"member": "Rh(100)", "rev-vdW-DF2": -0.73, "r²SCAN+rVV10": -0.91, "optB88-vdW": -0.63, "RPBE": -0.59}, {"member": "Rh(211)", "rev-vdW-DF2": -1.0, "r²SCAN+rVV10": -1.07, "optB88-vdW": -1.0, "RPBE": -1.07}, {"member": "RhAl(110)", "rev-vdW-DF2": 0.25, "r²SCAN+rVV10": 0.31, "optB88-vdW": 0.29, "RPBE": 0.31}, {"member": "Ru(10-11)", "rev-vdW-DF2": -0.96, "r²SCAN+rVV10": -1.11, "optB88-vdW": -0.91, "RPBE": -0.99}, {"member": "ScSi(010)", "rev-vdW-DF2": 0.48, "r²SCAN+rVV10": 0.57, "optB88-vdW": 0.45, "RPBE": 0.57}, {"member": "TaSi₂(10-12)", "note": "cyclo[CCCHCHCH]* moves an atom of the slab by 1.06 Å, so it doesn't simply lie on the face as that was cut.", "rev-vdW-DF2": -0.02, "r²SCAN+rVV10": 0.1, "optB88-vdW": -0.02, "RPBE": 0.14}, {"member": "ZrSi₂(021)", "rev-vdW-DF2": 0.86, "r²SCAN+rVV10": 0.83, "optB88-vdW": 0.78, "RPBE": 0.76}, {"member": "tetragonal MoSi₂(110)", "rev-vdW-DF2": 0.48, "r²SCAN+rVV10": 0.44, "optB88-vdW": 0.4, "RPBE": 0.42}, {"member": "γ-TiAl(110)", "rev-vdW-DF2": -0.48, "r²SCAN+rVV10": -0.58, "optB88-vdW": -0.52, "RPBE": -0.4}, {"member": "θ-CuAl₂(101)", "rev-vdW-DF2": 0.78, "r²SCAN+rVV10": 0.74, "optB88-vdW": 0.71, "RPBE": 1.12}], "agreement": {"margin": 0.05, "all methods but RPBE": {"on_each_member's_sign": {"agree": 23, "disagree": 0, "too_close_to_tell": 2}, "on_each_pair's_order": {"agree": 277, "disagree": 1, "too_close_to_tell": 22}}, "all methods": {"on_each_member's_sign": {"agree": 22, "disagree": 1, "too_close_to_tell": 2}, "on_each_pair's_order": {"agree": 267, "disagree": 10, "too_close_to_tell": 23}}, "r²SCAN+rVV10 against rev-vdW-DF2": {"on_each_member's_sign": {"agree": 23, "disagree": 0, "too_close_to_tell": 2}, "on_each_pair's_order": {"agree": 280, "disagree": 0, "too_close_to_tell": 20}, "mean_difference": -0.0224, "mean_absolute_difference_as_percent_of_the_mean_size": 13.9, "mean_absolute_difference_in_changes_between_members_as_percent_of_their_mean_size": 13.5}, "optB88-vdW against rev-vdW-DF2": {"on_each_member's_sign": {"agree": 24, "disagree": 0, "too_close_to_tell": 1}, "on_each_pair's_order": {"agree": 282, "disagree": 1, "too_close_to_tell": 17}, "mean_difference": -0.0244, "mean_absolute_difference_as_percent_of_the_mean_size": 10.3, "mean_absolute_difference_in_changes_between_members_as_percent_of_their_mean_size": 10.0}, "RPBE against rev-vdW-DF2": {"on_each_member's_sign": {"agree": 22, "disagree": 1, "too_close_to_tell": 2}, "on_each_pair's_order": {"agree": 270, "disagree": 6, "too_close_to_tell": 24}, "mean_difference": 0.0524, "mean_absolute_difference_as_percent_of_the_mean_size": 18.4, "mean_absolute_difference_in_changes_between_members_as_percent_of_their_mean_size": 18.7}}}, {"quantity": "the barrier, as the rise from the reactants to the highest of them, the top and the products, in eV", "methods_and_checks": ["Plane-wave PAW DFT. rev-vdW-DF2 made the structures and vibrations, from starts that learned potentials proposed, and r²SCAN+rVV10, optB88-vdW and RPBE are single points on those structures. optB88-vdW is close kin to rev-vdW-DF2, so their agreement shows little, and RPBE has no dispersion, so it binds large fragments too weakly. A star marks what is adsorbed. Each fragment is alone in its cell on a clean face, where a film that grows is crowded and rough. Energies are electronic, with no zero-point energy unless they say so. Against 15 barriers of small molecules on Ru, Rh, Ir and NiAl, derived from measurements (three are those of functionals that match molecular beams, one of them RPBE), the mean absolute error was 0.41 eV (46% of the mean size) in rev-vdW-DF2, 0.50 (55%) in r²SCAN+rVV10, 0.35 (39%) in optB88-vdW and 0.16 (18%) in RPBE. On average rev-vdW-DF2 put the 7 from the gas 0.56 eV (77%) too low, the 5 splittings on the surface 0.29 eV (31%) too low and the 3 recombinations 0.28 eV (22%) too high. In rev-vdW-DF2, 29 differences between them of over 0.2 eV (0.87 on average) were 58% off, and 86% had the right sign. So rev-vdW-DF2 missed our pass mark (0.2 eV and 25%, with differences under 50% off and 85% right in sign). RPBE met it. Trends between faces are barely tested. No measured case had a halogen, a precursor or a large ligand, or was on Mo or a silicide."], "members": [{"member": "Al₃Sc(111)", "rev-vdW-DF2": 1.21, "r²SCAN+rVV10": 1.21, "optB88-vdW": 1.13, "RPBE": 1.07}, {"member": "Al₃Ta(110)", "rev-vdW-DF2": 0.77, "r²SCAN+rVV10": 0.81, "optB88-vdW": 0.73, "RPBE": 0.82}, {"member": "Al₃Ti(110)", "rev-vdW-DF2": 0.56, "r²SCAN+rVV10": 0.64, "optB88-vdW": 0.49, "RPBE": 0.61}, {"member": "C49-TiSi₂(021)", "rev-vdW-DF2": 1.5, "r²SCAN+rVV10": 1.6, "optB88-vdW": 1.4, "RPBE": 1.25}, {"member": "C54-TiSi₂(131)", "rev-vdW-DF2": 1.59, "r²SCAN+rVV10": 1.65, "optB88-vdW": 1.56, "RPBE": 1.6}, {"member": "CoAl(110)", "note": "CCHCHCHC* has a moment, but r²SCAN+rVV10 would make the whole slab a magnet. So that method ran without spin, and its energy includes rev-vdW-DF2's change with spin, of -0.00 eV.", "rev-vdW-DF2": 0.49, "r²SCAN+rVV10": 0.56, "optB88-vdW": 0.48, "RPBE": 0.55}, {"member": "CsCl-type RuSi(110)", "rev-vdW-DF2": 0.85, "r²SCAN+rVV10": 0.88, "optB88-vdW": 0.93, "RPBE": 0.95}, {"member": "D0₂₃-ZrAl₃(110)", "rev-vdW-DF2": 0.98, "r²SCAN+rVV10": 1.03, "optB88-vdW": 0.91, "RPBE": 0.95}, {"member": "Ir(100)", "rev-vdW-DF2": 0.94, "r²SCAN+rVV10": 1.04, "optB88-vdW": 0.83, "RPBE": 0.72}, {"member": "IrAl(110)", "rev-vdW-DF2": 0.81, "r²SCAN+rVV10": 0.86, "optB88-vdW": 0.81, "RPBE": 0.87}, {"member": "Mo(110)", "rev-vdW-DF2": 0.83, "r²SCAN+rVV10": 0.81, "optB88-vdW": 0.84, "RPBE": 0.86}, {"member": "Mo₃Si(110)", "rev-vdW-DF2": 1.06, "r²SCAN+rVV10": 1.19, "optB88-vdW": 1.06, "RPBE": 1.11}, {"member": "NiAl(110)", "rev-vdW-DF2": 0.7, "r²SCAN+rVV10": 0.76, "optB88-vdW": 0.7, "RPBE": 0.78}, {"member": "NiSi₂(111)", "note": "CCHCHCHC* moves an atom of the slab by 0.81 Å, so it doesn't simply lie on the face as that was cut.", "r²SCAN+rVV10": 2.93, "optB88-vdW": 2.56, "RPBE": 2.55}, {"member": "Pt(111)", "rev-vdW-DF2": 0.46, "r²SCAN+rVV10": 0.45, "optB88-vdW": 0.48, "RPBE": 0.45}, {"member": "Rh(100)", "rev-vdW-DF2": 0.91, "r²SCAN+rVV10": 0.99, "optB88-vdW": 0.83, "RPBE": 0.69}, {"member": "Rh(211)", "rev-vdW-DF2": 0.44, "r²SCAN+rVV10": 0.44, "optB88-vdW": 0.48, "RPBE": 0.36}, {"member": "RhAl(110)", "rev-vdW-DF2": 0.88, "r²SCAN+rVV10": 0.95, "optB88-vdW": 0.88, "RPBE": 0.93}, {"member": "Ru(10-11)", "note": "On the lowest proposed path DFT found no saddle, and its start relaxed straight to the products. ", "rev-vdW-DF2": 0.7, "r²SCAN+rVV10": 0.76, "optB88-vdW": 0.67, "RPBE": 0.42}, {"member": "ScSi(010)", "rev-vdW-DF2": 1.0, "r²SCAN+rVV10": 1.09, "optB88-vdW": 0.96, "RPBE": 1.06}, {"member": "TaSi₂(10-12)", "note": "cyclo[CCCHCHCH]* moves an atom of the slab by 1.06 Å, so it doesn't simply lie on the face as that was cut.", "rev-vdW-DF2": 1.15, "r²SCAN+rVV10": 1.41, "optB88-vdW": 1.11, "RPBE": 1.08}, {"member": "ZrSi₂(021)", "note": "On a rigid slab the saddle has no imaginary mode, so its lowest one is left out of the rates.", "rev-vdW-DF2": 1.14, "r²SCAN+rVV10": 1.23, "optB88-vdW": 1.07, "RPBE": 1.13}, {"member": "tetragonal MoSi₂(110)", "rev-vdW-DF2": 1.97, "r²SCAN+rVV10": 2.15, "optB88-vdW": 1.86, "RPBE": 1.62}, {"member": "γ-TiAl(110)", "rev-vdW-DF2": 0.24, "r²SCAN+rVV10": 0.23, "optB88-vdW": 0.22, "RPBE": 0.28}, {"member": "θ-CuAl₂(101)", "rev-vdW-DF2": 1.55, "r²SCAN+rVV10": 1.54, "optB88-vdW": 1.53, "RPBE": 1.45}]}]}